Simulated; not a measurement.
{"formula": "In", "space_group": "I4/mmm", "property": "the elastic constants, and the bulk, shear and Young's moduli", "method": {"name": "small strains, starting from the crystal as relaxed in LDA", "program": "our DFT code", "run_in": "LDA", "as_run": ["Our DFT code strained the relaxed crystal, in LDA."], "in_general": "The cell is strained slightly along each independent direction, its atoms are relaxed, and the elastic constants are read from the stresses, in the ground state's own method and magnetic order. The moduli are Hill's means for a dense polycrystal at 0 K. They say how a perfect crystal gives at first, and nothing of when it yields or breaks. Our DFT code, VASP or ABINIT gives the forces and stresses, and our own scripts fit the constants to them. Outside our DFT code they also relax the atoms, and they correct VASP's stress for its cutoff."}, "notes": ["Our DFT code strained the relaxed crystal, in LDA."], "structure": {"cell": {"a": 3.165, "c": 4.908}, "sites": [["In", "2a", 0, 0, 0]], "relaxed_in": "LDA", "starting_structure": "a measured one from the Crystallography Open Database"}, "values": {"bulk_modulus_in_GPa": 50, "shear_modulus_in_GPa": 8, "Young's_modulus_in_GPa": 22}, "notes_on_the_results": {"notes": ["Elastic constants in GPa (atoms relaxed under strains of about 2%, x along a and y in the plane of a and b): C₁₁ = 69.6, C₁₂ = 34.5, C₁₃ = 47.1, C₃₃ = 56.2, C₄₄ = 6.2, C₆₆ = 7.2.", "A polycrystal, by Hill's mean: bulk modulus 50.3 GPa, shear modulus 7.6 GPa, Young's modulus 21.8 GPa, Poisson's ratio 0.43."]}, "run_times": {"this_calculation": ["Our DFT code, LDA relaxation in a fixed cell for the elastic constants, 2 runs (1 atom, 26×26×26 k-mesh, 1 step): 5 to 13 s each on 16 vCPUs (Intel Xeon).", "Our DFT code, LDA relaxation in a fixed cell for the elastic constants, 2 runs (1 atom, 26×26×26 k-mesh, 1 step): 22 to 25 s each on 4 vCPUs (Intel Xeon).", "Together these used 7.9 vCPU-minutes."]}}